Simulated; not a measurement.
{"formula": "BaGdCuTe2Se", "space_group": "Cmcm", "property": "refractive index and optical absorption", "method": {"name": "r²SCAN+rVV10 by independent particles, moved to HSE06's gap, without excitons, local fields, phonons or spin–orbit coupling", "program": "dft", "known_error": "We have no test on magnets, and in our tests on 54 other crystals with direct gaps over 1.2 eV, it missed the refractive index measured below the gap by 3% on average."}, "notes": ["In a magnet one shift for all transitions is crude, and those within an ion's own shell, which colour many such crystals, are missing. If p, d or f levels of Te form a band edge, spin–orbit coupling mixes them, which can brighten a weak or forbidden transition, though not one that parity forbids, and can shrink the spread between polarisations. r²SCAN+rVV10 misplaces the f levels of Gd, so the transitions from or to them are unreliable.", "The onsets share the error of HSE06's gap. In our tests on 80 compounds of Cu or Ag, HSE06 missed the measured gap by 0.35 eV on average, and was usually too narrow.", "Coordinates of k are in the reciprocal axes of the conventional cell.", "The remaining notes are on the crystal's structure and ground state.", "Without spin–orbit coupling, a narrow gap in r²SCAN+rVV10 of a compound of Sb, Te, Hg or Tl can be too wide as well as too narrow.", "With spin–orbit coupling a gap in r²SCAN+rVV10 is usually too narrow, so it needn't be nearer the real one than the gap without.", "r²SCAN+rVV10 can choose the wrong magnetic order, or give one to a crystal that really has none."], "caution": "Some of these results are doubtful; see the notes after them.", "structure": {"cell": {"a": 4.345, "b": 14.678, "c": 10.912}, "sites": [["Ba", "4c", 0, 0.27, 0.25], ["Gd", "4a", 0, 0, 0], ["Cu", "4c", 0, 0.5296, 0.25], ["Te", "8f", 0, 0.3586, 0.5626], ["Se", "4c", 0, 0.9382, 0.25]], "relaxed_in": "r²SCAN+rVV10", "starting_structure": "a calculated one from the Open Quantum Materials Database"}, "values": {"refractive_index_at_long_wavelengths": 2.8, "electronic_permittivity": 7.85, "refractive_index_at_589_nm": 3.17, "refractive_index_at_589_nm_by_polarisation": {"along a": 3.15, "along b": 3.18, "along c": 3.18}, "birefringence_at_long_wavelengths": 0.068, "birefringence_at_589_nm": 0.03, "abbe_number": null, "onset_of_direct_absorption_at_1_per_μm_eV": 1.74, "onset_above_band_gap_eV": 0.51, "onset_of_direct_absorption_at_10_per_μm_eV": 2.71, "direct_absorption_at_589_nm_per_μm": 3.2, "efficiency_of_an_ideal_solar_cell_0.5_μm_thick_by_direct_absorption_percent": 17.4}, "ground_state": {"method": "r²SCAN+rVV10", "program": "dft", "energy_above_hull_meV_per_atom": 0, "magnetic_order": "antiferromagnetic", "kind_of_order_is_decided_in_this_method": false}, "notes_on_the_results": {"notes": ["Every transition is moved up by 0.43 eV, which makes the least direct gap 1.69 eV, as in HSE06. The band gap in HSE06 is 1.23 eV, and without phonons nothing is absorbed between the two.", "The transition across r²SCAN+rVV10's least direct gap, at the zone-boundary point k = (0, 1, 0), is weak: its Kane energy 2|p|²/m is 0.14 eV, as a mean over polarisations (0.33 along a, 0.02 along b and 0.07 along c). That is summed over the 2 transitions within about 0.03 eV of the lowest. The first transition at that point whose mean Kane energy is 1 eV or more lies 1.21 eV higher.", "Some polarisation reaches 1 per μm at 1.70 eV, and at 2.37 eV all of them do, a spread of 0.67 eV. By axis, it is first reached at 1.70 eV along a, 1.90 eV along b and 2.37 eV along c.", "Up to 9 eV, the mean ε₂, smoothed by 0.1 eV, has a peak of 9.9 at 4.2 eV.", "Light of 589 nm lies above the direct gap, so the index there is the real part of a complex one, which we haven't tested and which can change fast with the wavelength. The mean index rises by 0.3046 from 656 to 486 nm, for an Abbe number of 7.1, which doesn't count, since the crystal absorbs at or near those wavelengths.", "Sunlight (AM1.5G) offers 38.4 mA/cm² above the band gap of 1.23 eV, of which a film 500 nm thick on a mirror, with no reflection at its front, absorbs 20.5 by direct transitions. With only the radiative loss of a perfect absorber with that gap, a film's efficiency would be 17.4%. With so indirect a gap a real film also absorbs with a phonon's help, as silicon does, and could be far more efficient.", "Spin–orbit coupling, which is left out, narrows the band gap by an estimated 0.16 eV, and may move the onsets by as much. The absorption at 589 nm could then be much stronger.", "The remaining notes are on the crystal's structure and ground state.", "The magnetic order is undecided, since the lowest states are too close to rank with confidence.", "The gap depends on the order: in r²SCAN+rVV10 and on the same k-points, another state, with a net moment of 7.0 μB per formula unit, has a gap that is 0.19 eV narrower."]}, "run_times": {"this_property": ["HSE06 single point with band energies (12 atoms, 24 k-points, bands at 4 k-points, spin-polarised): 84 s on 16 vCPUs (Intel Xeon).", "PBEsol+U single point (12 atoms, 10 k-points, spin-polarised): 14 s on 4 vCPUs (Intel Xeon).", "HSE06 single point (12 atoms, 24 k-points, spin-polarised): 64 s on 16 vCPUs (Intel Xeon).", "r²SCAN+rVV10 single point with independent-particle optics (12 atoms, 120 k-points, 60-point k-mesh for the optics, 191 bands, k·p interpolation between the k-points, spin-polarised): 2.2 min on 16 vCPUs (Intel Xeon).", "r²SCAN+rVV10 single point with independent-particle optics (12 atoms, 120 k-points, 1 k-point for the optics, 54 empty bands, spin-polarised): 5.5 min on 16 vCPUs (AMD EPYC).", "Together these used 2.7 vCPU-hours."]}}